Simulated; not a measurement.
{"formula": "Tl3UBr6", "space_group": "P2_1/c", "property": "orbital make-up of the electronic states", "method": {"name": "r²SCAN+U (U = 1 eV on uranium), with Löwdin's projections of the states", "program": "dft", "known_error": "We haven't tested it with a U on an f shell, and without a U another choice of orbitals often changes a share by 10 to 60% of itself, and typically moves a centre by 0.1 eV, or by 0.3 for an early metal's d and 0.7 for a metal's p."}, "notes": ["The DFT code projects the states on free atoms' orbitals, made orthogonal by Löwdin's method, and our own script averages over energy, so counts and shares are approximate.", "A shell's centre is the mean energy of the middle 80% of its filled states, over all its element's atoms, and its marks are the means around their 10% and 90% points. Its count includes its share of the bonds, so a formally empty shell has one too.", "Energies are from the valence-band top, and states are counted down to −12 eV, or −17 for Tl 6s, Tl 6p, U 6d and Br 4p. A shell may have gaps between its marks, so its centre is a mean and needn't be a level. Weight in a distant band can pull a mark far out, and the centre too.", "The U lowers the filled states of the shell that it acts on and raises the empty ones, so these figures depend on its size.", "In reality the 5f states of U are much changed by spin–orbit coupling and by correlation, which are left out, so their figures are only a rough guide.", "The shares of the highest filled and the lowest empty state are means over any states that are degenerate with them. Those within 0.3 eV can differ, since a flatter band nearby can outweigh that state.", "The rest of the states lies in shells that aren't named, such as most elements' outer s, or in no orbital, as between the atoms. Most metals' empty p shells aren't projected on, so their neighbours' counts and shares take in part of that weight.", "The d shell of U is wide enough to take in part of the neighbours' states, so its weight in the filled states can be too high.", "These states are calculated without spin–orbit coupling, which would split Br 4p and Tl 6p.", "The remaining notes are on the crystal's structure and ground state.", "The ground state's moments on uranium are the spins alone, without the orbital moments that spin–orbit coupling brings. The real moments on uranium, and their order, may be quite different, or they may vanish.", "In our tests on UO₂, CeO₂ and CeF₃, the gap in r²SCAN+U was about 1 to 3 eV too narrow (against the measured gaps in Chen and Kaltsoyannis, J. Phys. Chem. C 126, 11426, 2022; Lukens et al., Chemical Science, 2023; and Itoh et al., Journal of Luminescence, 2009).", "With spin–orbit coupling a gap in r²SCAN+U is usually too narrow, so it needn't be nearer the real one than the gap without.", "r²SCAN+U can choose the wrong magnetic order, or give one to a crystal that really has none."], "caution": "The crystal's structure or ground state is in some doubt; see the notes after the results.", "structure": {"cell": {"a": 7.732, "b": 8.697, "c": 13.078, "beta": 121.02}, "sites": [["Tl", "2a", 0, 0, 0], ["Tl", "4e", 0.1959, 0.0905, 0.7344], ["U", "2d", 0.5, 0, 0.5], ["Br", "4e", 0.1351, 0.1649, 0.45], ["Br", "4e", 0.2631, 0.7161, 0.4175], ["Br", "4e", 0.4149, 0.0667, 0.2593]], "relaxed_in": "r²SCAN+U (U = 1 eV on uranium)", "starting_structure": "a calculated one from the Alexandria database"}, "values": {"filled_shells": {"Tl 6s": {"electrons_per_atom": 2.0, "centre_eV": -5.18, "lower_mark_eV": -6.3, "upper_mark_eV": -2.2}, "Tl 6p": {"electrons_per_atom": 0.7, "centre_eV": null, "lower_mark_eV": null, "upper_mark_eV": -2.9}, "U 6d": {"electrons_per_atom": 1.7, "centre_eV": null, "lower_mark_eV": null, "upper_mark_eV": -2.9}, "U 5f": {"electrons_per_atom": 3.2, "centre_eV": -0.09, "lower_mark_eV": -1.8, "upper_mark_eV": 0.0}, "Br 4p": {"electrons_per_atom": 5.3, "centre_eV": -3.28, "lower_mark_eV": -4.5, "upper_mark_eV": -2.4}}, "shares_within_0.3_eV_of_the_valence_band_top_percent": {"U 5f": 95, "Br 4p": 4, "Tl 6p": 1}, "shares_within_0.3_eV_of_the_conduction_band_bottom_percent": {"Tl 6p": 71, "U 6d": 8, "Br 4p": 5, "U 5f": 5, "Tl 6s": 1, "the rest": 10}, "shares_of_the_highest_filled_state_percent": {"U 5f": 93, "Br 4p": 6, "Tl 6s": 1}, "shares_of_the_lowest_empty_state_percent": {"Tl 6p": 62, "U 6d": 23, "Br 4p": 3, "Tl 6s": 2, "the rest": 10}, "other_spins_edge_below_the_valence_band_top_eV": 1.96, "other_spins_edge_above_the_conduction_band_bottom_eV": 0.12, "top_and_bottom_have_opposite_spins": false}, "ground_state": {"method": "r²SCAN+U", "program": "dft", "energy_above_hull_meV_per_atom": 27, "magnetic_order": "ferromagnetic", "kind_of_order_is_decided_in_this_method": false}, "notes_on_the_results": {"notes": ["Part of Tl 6p lies far down, among the s bands, which pull its lower mark down to −15.5 eV, and can pull its centre too, which comes out at −5.31 eV, so neither is given as a value.", "Part of U 6d lies far down, among the s bands, which pull its lower mark down to −15.6 eV, and can pull its centre too, which comes out at −5.36 eV, so neither is given as a value.", "The remaining notes are on the crystal's structure and ground state.", "The magnetic order is undecided, since the lowest states are too close to rank with confidence. The spins lie 7.7 Å or more apart and hardly couple, so they would be paramagnetic at all but the lowest temperatures.", "The gap depends on the order: in r²SCAN+U and on the same k-points, another state, with opposed spins and no net moment, has a gap that is 0.05 eV wider.", "The electrons with a U may settle in several states, and this is the lowest that a search found in this cell."]}, "run_times": {"this_property": ["r²SCAN+U single point with density of states (20 atoms, 36 k-points, 280-point k-mesh for the density of states, spin-polarised): 4.7 min on 16 vCPUs (Intel Xeon)."]}}